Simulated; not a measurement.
{"formula": "YBiO3", "space_group": "Pnma", "property": "lattice thermal conductivity", "of": {"temperature_K": 600}, "method": {"name": "the phonons' Boltzmann equation with three-phonon, four-phonon and isotope scattering, and wave-like tunnelling between branches, on forces from r²SCAN", "program": "The DFT code, phono3py 4.13 and FourPhonon 1.3, with our own scripts for the force constants", "known_error": "In our test of r²SCAN near 300 K on 7 crystals with such strongly damped phonons, it was typically a factor of 1.4 from the measured value, and mostly too low."}, "notes": ["The crystal is taken as perfectly ordered, and any mixing of its elements on one kind of site, as in a solid solution, would usually lower the conductivity, and greatly if their masses differ widely.", "The conductivity is a mean over directions, for the perfect lattice as it is at 0 K, whether or not that survives to this temperature.", "The force constants were fitted to the forces in 70 randomly displaced supercells, with Born charges found by perturbation theory with r²SCAN.", "The strongest bonds set the cubic forces' share, which says little of a loosely held atom.", "The carriers' medians are weighted by the heat that each mode carries, and that of the free path needn't be the product of the other two. These medians follow whichever modes still carry the heat, so more scattering can raise them.", "Branches are counted from the lowest at each wavevector.", "The phonons' mesh has 315 wavevectors, and a listed mode's share of the heat is that of all its equivalent wavevectors together. The modes nearest Γ also stand for the longer waves that the mesh misses, so their shares, and those of the lowest frequencies, depend on the mesh.", "Tunnelling between branches is in the conductivity, and is left out of the shares of the heat and of the medians.", "The grains' walls are taken to scatter every phonon. The values by axis within one grain have the bulk crystal's tunnelling.", "An element's sites are numbered in the order in which the structure lists them.", "Wavevectors q are in the reciprocal axes of the conventional cell.", "The vibrations are calculated without spin–orbit coupling, which can shift them with such heavy atoms.", "The remaining notes are on the crystal's structure and ground state.", "With spin–orbit coupling a gap in r²SCAN is usually too narrow, so it needn't be nearer the real one than the gap without."], "caution": "Some of these results are doubtful; see the notes after them.", "values": {"conductivity_W_per_m_K": 2.5, "conductivity_by_axis_W_per_m_K": {"a": 2.4, "b": 2.4, "c": 2.7}, "isotopically_pure_conductivity_W_per_m_K": 2.5, "conductivity_in_100_nm_grains_W_per_m_K": 2.0, "conductivity_by_axis_within_one_100_nm_grain_W_per_m_K": {"a": 2.0, "b": 2.1, "c": 2.0}, "frequency_below_which_heat_is_carried_in_100_nm_grains_cm-1": {"50%": 63, "90%": 207}, "percent_of_heat_by_the_lowest_three_branches_in_100_nm_grains": 50, "lattice_thermal_diffusivity_mm2_per_s": 0.95, "isochoric_heat_capacity_MJ_per_m3_K": 2.63, "heat_carriers": {"median_free_path_nm": 15, "median_speed_km_per_s": 2.2, "median_lifetime_ps": 7.0, "percent_of_heat_capacity_that_carries_half_the_heat": 0.74}, "frequency_below_which_heat_is_carried_cm-1": {"50%": 49, "90%": 188}, "percent_of_heat_by_frequency_cm-1": {"0 to 50": 52, "50 to 100": 23, "100 to 150": 9, "150 to 200": 7, "200 to 250": 3, "250 to 300": 2, "over 300": 4}, "percent_of_heat_by_branch": {"1": 17, "2": 24, "3": 20, "4": 3, "5": 3, "6": 2, "7 to 60": 32}, "modes_that_carry_the_most_heat": [{"branch": 3, "at": "q = (0, 0, 1/9)", "equivalent_wavevectors": 2, "frequency_cm-1": 33, "speed_km_per_s": 5.0, "lifetime_ps": 34, "percent_of_heat": 5.7}, {"branch": 2, "at": "q = (1/7, 0, 1/9)", "equivalent_wavevectors": 4, "frequency_cm-1": 28, "speed_km_per_s": 2.8, "lifetime_ps": 31, "percent_of_heat": 3.3}, {"branch": 2, "at": "q = (0, 0, 1/9)", "equivalent_wavevectors": 2, "frequency_cm-1": 19, "speed_km_per_s": 2.9, "lifetime_ps": 56, "percent_of_heat": 3.2}, {"branch": 3, "at": "q = (1/7, 0, 0)", "equivalent_wavevectors": 2, "frequency_cm-1": 39, "speed_km_per_s": 4.8, "lifetime_ps": 14, "percent_of_heat": 2.7}, {"branch": 2, "at": "q = (0, 1/5, 0)", "equivalent_wavevectors": 2, "frequency_cm-1": 24, "speed_km_per_s": 3.0, "lifetime_ps": 31, "percent_of_heat": 2.4}, {"branch": 3, "at": "q = (0, 1/5, 0)", "equivalent_wavevectors": 2, "frequency_cm-1": 36, "speed_km_per_s": 3.9, "lifetime_ps": 17, "percent_of_heat": 2.2}, {"branch": 2, "at": "q = (1/7, 1/5, 1/9)", "equivalent_wavevectors": 8, "frequency_cm-1": 36, "speed_km_per_s": 2.6, "lifetime_ps": 13, "percent_of_heat": 2.2}, {"branch": 3, "at": "q = (1/7, 0, 1/9)", "equivalent_wavevectors": 4, "frequency_cm-1": 48, "speed_km_per_s": 4.2, "lifetime_ps": 9.3, "percent_of_heat": 2.2}], "heat_capacity_weighted_anharmonic_linewidth_percent_of_frequency": 5.2, "cubic_forces_at_classical_thermal_displacements_percent_of_harmonic": 24, "four_phonon_percent_of_heat_carrying_phonons_scattering": 13, "tunnelling_percent_of_conductivity": 20}, "structure": {"cell": {"a": 6.233, "b": 8.395, "c": 5.755}, "sites": [["Y", "4a", 0, 0, 0], ["Bi", "4c", 0.0302, 0.25, 0.4875], ["O", "4c", 0.4486, 0.25, 0.6484], ["O", "8d", 0.1798, 0.567, 0.6638]], "relaxed_in": "r²SCAN", "starting_structure": "a calculated one from the Alexandria database"}, "ground_state": {"method": "r²SCAN", "program": "dft", "energy_above_hull_meV_per_atom": 53, "magnetic_order": "none"}, "notes_on_the_results": {"notes": ["The conductivity would be 13% higher without four-phonon scattering, and unchanged in the relaxation-time approximation.", "Our own correction for the longest sound waves, which phono3py's mesh samples poorly, gives 12% of the conductivity.", "Tunnelling isn't calculated again for the mean values without four-phonon scattering, with one isotope of each element and in grains, but is held at 0.51 W/(m K).", "By the fitted force constants, the lowest optical mode at Γ is 64 cm⁻¹, moving the atoms mostly along a, with 80% of its kinetic energy on Bi and 16% on Y; and the lowest mode of the waves that double the cell, at q = (1/2, 0, 1/2), is 32 cm⁻¹, moving the atoms mostly along b, with 76% of its kinetic energy on Bi, 13% on Y and 11% on O (10% on O2). Under 40 cm⁻¹ the fit can be off by tens of cm⁻¹, and can hide a weak instability.", "At 600 K its phonons are strongly damped. Heat then also shifts their frequencies, which is left out, and can change the value by a third or more.", "A separate calculation of its harmonic spectrum, by frozen waves, found no imaginary mode at its own wavevectors.", "The remaining notes are on the crystal's structure and ground state.", "Without spin–orbit coupling, a wide gap in r²SCAN of an oxide of Bi is typically within about 10% of the measured edge of absorption."]}, "run_times": {"this_property": ["Drawing of randomly displaced supercells: 2 s on 4 vCPUs (Intel Xeon).", "r²SCAN single point, 62 runs: from 8 s (80 atoms, 4 k-points) to 40 s (100 atoms, 6 k-points) on 16 vCPUs, summing to 20 min.", "r²SCAN single point, 12 runs (60 atoms, 4 k-points): 22 to 28 s each on 4 vCPUs (AMD EPYC), summing to 4.9 min.", "r²SCAN DFPT permittivity and Born charges with their ground state (20 atoms, 36 k-points, further k-points of its own for the field's response): 27 s on 16 vCPUs (AMD EPYC).", "phono3py and FourPhonon, phonon Boltzmann transport with three-phonon scattering and randomly sampled four-phonon processes, after a fit of force constants to given forces (20 atoms, 315 three-phonon q-points): 5.5 min on 16 vCPUs (AMD EPYC).", "Together these used 7.4 vCPU-hours."]}}